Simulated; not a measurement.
{"formula": "Pd12Au3Sb", "space_group": "P4/mmm", "property": "core-level shift in X-ray photoemission", "of": {"line": "Pd 3d", "reference": "palladium, in space group 225"}, "method": {"name": "r²SCAN without spin–orbit coupling, with a core electron lifted to the Fermi level on one atom in a supercell of 64 atoms, and the valence electrons relaxed (ΔSCF). Our own script subtracts the reference crystal's result", "program": "VASP 6.6.1", "known_error": "Our only tests on magnets were ten lines of Fe, Co, Ni, NiO, Co₃Sn₂S₂, CuBi₂O₄ and VN (to which r²SCAN gives moments), of which divalent Cu's lay 1.5 eV below the measured one, and the others from 0.7 below to 0.4 above, while in ionic oxides without moments most lines were about 1 eV too high."}, "notes": ["The sites of Pd are numbered as the structure lists them, and a value without a site is the mean over its atoms.", "A positive shift is a higher binding energy than the reference's. The initial-state part is from the level's depth in the ground state, and the screening part is positive where the hole is screened less well than in the reference. Satellites, vibrations and surfaces are left out.", "The level's depth is from the crystal's own cell, and the screening part from two runs of the supercell with the same settings, with the hole and without. There the hole's atom is a species of its own, and the others may have softer PAW files.", "The reference was calculated at its measured structure."], "caution": "The crystal's structure or ground state is in some doubt; see the notes after the results.", "structure": {"cell": {"a": 4.007, "c": 15.634}, "sites": [["Pd", "1a", 0, 0, 0], ["Pd", "1b", 0, 0, 0.5], ["Pd", "2g", 0, 0, 0.2491], ["Pd", "4i", 0, 0.5, 0.1245], ["Pd", "4i", 0, 0.5, 0.376], ["Au", "1c", 0.5, 0.5, 0], ["Au", "2h", 0.5, 0.5, 0.2493], ["Sb", "1d", 0.5, 0.5, 0.5]], "relaxed_in": "r²SCAN", "starting_structure": "a calculated one from the Alexandria database"}, "values": {"binding_energy_from_the_fermi_level_eV": 335.19, "binding_energy_shift_eV": 0.11, "initial_state_part_eV": -0.18, "screening_part_eV": 0.28, "binding_energy_from_the_fermi_level_by_site_eV": {"Pd1": 334.96, "Pd2": 335.68, "Pd3": 335.01, "Pd4": 334.93, "Pd5": 335.46}, "binding_energy_shift_by_site_eV": {"Pd1": -0.12, "Pd2": 0.6, "Pd3": -0.06, "Pd4": -0.15, "Pd5": 0.38}, "initial_state_part_by_site_eV": {"Pd1": -0.25, "Pd2": 0.08, "Pd3": -0.32, "Pd4": -0.28, "Pd5": -0.04}, "screening_part_by_site_eV": {"Pd1": 0.13, "Pd2": 0.52, "Pd3": 0.26, "Pd4": 0.13, "Pd5": 0.43}, "counted_from": "the Fermi level", "reference_counted_from": "the Fermi level"}, "ground_state": {"method": "r²SCAN", "program": "our DFT code", "energy_above_hull_meV_per_atom": 17, "magnetic_order": "ferromagnetic", "kind_of_order_is_decided_in_this_method": false}, "notes_on_the_results": {"notes": ["The spins were started in the crystal's ferromagnetic order. The reference, palladium, is calculated with no moments allowed, so any shift includes what the moments themselves do.", "The remaining notes are on the crystal's structure and ground state.", "The magnetic order is undecided, since the lowest states are too close to rank with confidence. DFT often gives a metal weak moments that the real one lacks, so this one's may not be real."]}, "run_times": {"this_property": ["VASP, r²SCAN ground state with its core levels, 2 runs: 15 s (1 atom, 24×24×24 k-mesh) and 12 min (16 atoms, 392 k-points, spin-polarised) on 16 vCPUs (AMD EPYC).", "VASP, r²SCAN ΔSCF core-level binding energy from a ground state and a core-hole run, 6 runs: from 4.9 min (27 atoms, 4×4×4 k-mesh) to 84 min (64 atoms, 32 k-points, spin-polarised) on 16 vCPUs, summing to 5.6 h.", "Together these used 93 vCPU-hours.", "Its runs, timed or not, include those on its reference."]}}